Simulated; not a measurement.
{"formula": "NiV4S8", "space_group": "C2/m", "property": "phonon spectrum", "method": {"name": "harmonic phonons by finite displacements in r²SCAN", "program": "Our DFT code for the forces and phonopy 4.13 for the interpolation, with our own scripts for the force constants and sums", "known_error": "In our tests of r²SCAN, 11 of 136 crystals with a measured structure had an imaginary mode, and in 7 crystals whose lowest mode was at 20i to 73i cm⁻¹, VASP's lay within 9 cm⁻¹ of it."}, "notes": ["The force constants are from frozen waves at 6 distinct wavevectors, on a superlattice that is at least 13 Å across.", "The k-mesh stands for a supercell 39 Å across, and not the 48 or more that we aim at in a metal, to keep within our limits on one calculation's memory and time.", "Its magnetic state has less symmetry than its space group, as has any distortion that comes with it, which can split modes, and where it makes two kinds of one named point, the softer is listed.", "The zone's boundary is listed only where a wave doubles the cell.", "The dispersion's lines are in the reciprocal axes of the conventional cell, and run from Γ up to the wave that doubles the primitive cell. A point with * is interpolated, which is least sure for the lowest branches, and can make a real mode imaginary. Without the LO–TO splitting, its longitudinal modes may be too low at ζ = 0, and any interpolated point is less sure.", "A negative frequency is an imaginary one.", "Wavevectors q are in the reciprocal axes of the conventional cell.", "The remaining notes are on the crystal's structure and ground state.", "r²SCAN's large moments can open a gap in a chalcogenide or pnictide of Fe, Co or Ni that is really a metal, as FeSe is, though a real gap may also be over twice as wide.", "r²SCAN can choose the wrong magnetic order, or give one to a crystal that really has none."], "caution": "Some of these results are doubtful; see the notes after them.", "structure": {"cell": {"a": 11.195, "b": 6.789, "c": 7.993, "beta": 133.49}, "sites": [["Ni", "2a", 0, 0, 0], ["V", "4h", 0, 0.2805, 0.5], ["V", "4i", 0.2762, 0, 0.0391], ["S", "4i", 0.0136, 0, 0.318], ["S", "4i", 0.4415, 0, 0.6581], ["S", "8j", 0.2093, 0.2474, 0.1684]], "relaxed_in": "r²SCAN", "starting_structure": "a calculated one from the Materials Project"}, "values": {"has_imaginary_modes": true, "most_imaginary_frequency_cm-1": -293, "most_imaginary_at": "q = (1, 0, 1/2)", "highest_frequency_cm-1": 436, "optical_frequencies_at_gamma_cm-1": [-286, 112, 134, 140, 144, 149, 163, 164, 169, 170, 208, 216, 247, 248, 253, 255, 255, 261, 263, 264, 266, 270, 276, 280, 296, 315, 316, 322, 328, 337, 340, 346, 351, 355, 406, 430], "frequencies_at_zone_boundary_cm-1": {"q = (1, 0, 1/2)": [-293, 63, 71, 104, 111, 125, 128, 138, 151, 156, 159, 164, 184, 201, 224, 244, 252, 255, 257, 259, 260, 264, 266, 268, 273, 274, 278, 296, 309, 314, 319, 326, 328, 332, 335, 356, 357, 406, 436], "q = (1, 0, 0)": [-288, 88, 104, 108, 116, 129, 130, 139, 145, 149, 152, 170, 183, 190, 235, 238, 244, 254, 263, 264, 264, 271, 280, 282, 287, 297, 301, 301, 304, 309, 310, 320, 328, 330, 336, 339, 348, 405, 422], "q = (0, 0, 1/2)": [-278, 83, 86, 94, 110, 114, 129, 140, 149, 155, 166, 169, 190, 192, 230, 233, 250, 253, 256, 262, 263, 266, 277, 279, 283, 295, 299, 302, 307, 309, 315, 320, 333, 333, 340, 341, 349, 401, 420], "q = (1/2, 1/2, 0)": [-169, -50, 94, 101, 114, 124, 134, 140, 146, 150, 161, 167, 196, 204, 207, 238, 241, 253, 255, 259, 264, 267, 275, 279, 284, 291, 297, 301, 303, 307, 310, 319, 324, 327, 336, 351, 353, 407, 421], "q = (1/2, 1/2, 1/2)": [-168, -48, 83, 92, 102, 125, 133, 139, 142, 148, 161, 174, 188, 203, 205, 235, 244, 252, 254, 266, 269, 271, 276, 281, 288, 291, 299, 304, 305, 309, 315, 322, 326, 333, 335, 342, 348, 405, 421]}, "dispersion_cm-1": {"(ζ, 0, 0)": {"ζ = 0": [-286, 0, 0, 0, 112, 134, 140, 144, 149, 163, 164, 169, 170, 208, 216, 247, 248, 253, 255, 255, 261, 263, 264, 266, 270, 276, 280, 296, 315, 316, 322, 328, 337, 340, 346, 351, 355, 406, 430], "ζ = 1/2*": [-287, 64, 65, 100, 108, 130, 131, 143, 150, 161, 164, 164, 186, 203, 221, 244, 248, 251, 254, 260, 262, 264, 271, 274, 277, 283, 286, 295, 311, 312, 317, 321, 328, 329, 336, 352, 362, 405, 427], "ζ = 1": [-288, 88, 104, 108, 116, 129, 130, 139, 145, 149, 152, 170, 183, 190, 235, 238, 244, 254, 263, 264, 264, 271, 280, 282, 287, 297, 301, 301, 304, 309, 310, 320, 328, 330, 336, 339, 348, 405, 422]}, "(0, ζ, 0)": {"ζ = 0": [-286, 0, 0, 0, 112, 134, 140, 144, 149, 163, 164, 169, 170, 208, 216, 247, 248, 253, 255, 255, 261, 263, 264, 266, 270, 276, 280, 296, 315, 316, 322, 328, 337, 340, 346, 351, 355, 406, 430], "ζ = 1/2*": [-167, -44, 73, 91, 114, 118, 127, 140, 148, 155, 159, 169, 189, 202, 207, 237, 242, 252, 257, 262, 269, 274, 276, 281, 286, 286, 297, 302, 303, 308, 318, 321, 327, 332, 336, 347, 348, 406, 420], "ζ = 1": [-288, 88, 104, 108, 116, 129, 130, 139, 145, 149, 152, 170, 183, 190, 235, 238, 244, 254, 263, 264, 264, 271, 280, 282, 287, 297, 301, 301, 304, 309, 310, 320, 328, 330, 336, 339, 348, 405, 422]}, "(0, 0, ζ)": {"ζ = 0": [-286, 0, 0, 0, 112, 134, 140, 144, 149, 163, 164, 169, 170, 208, 216, 247, 248, 253, 255, 255, 261, 263, 264, 266, 270, 276, 280, 296, 315, 316, 322, 328, 337, 340, 346, 351, 355, 406, 430], "ζ = 1/4*": [-282, 45, 53, 88, 104, 130, 132, 142, 144, 157, 167, 168, 180, 204, 221, 242, 248, 253, 254, 261, 263, 264, 270, 274, 277, 286, 290, 296, 310, 312, 321, 324, 332, 335, 342, 348, 356, 403, 425], "ζ = 1/2": [-278, 83, 86, 94, 110, 114, 129, 140, 149, 155, 166, 169, 190, 192, 230, 233, 250, 253, 256, 262, 263, 266, 277, 279, 283, 295, 299, 302, 307, 309, 315, 320, 333, 333, 340, 341, 349, 401, 420]}}, "density_of_states": {"bin_width_cm-1": 25, "percent_of_modes": [0, 1, 2, 3, 5, 9, 7, 3, 4, 5, 16, 11, 12, 10, 3, 0, 4, 1], "percent_imaginary": 3.1}, "mean_frequency_cm-1": null, "zero_point_energy_meV_per_atom": null, "vibrational_entropy_J_per_K_mol_atoms": null, "isochoric_heat_capacity_J_per_K_mol_atoms": null}, "ground_state": {"method": "r²SCAN", "program": "our DFT code", "energy_above_hull_meV_per_atom": 22, "magnetic_order": "antiferromagnetic"}, "notes_on_the_results": {"notes": ["With so small a gap the electrons are smeared by 0.15 eV, as a metal's are, which can put some of them across it.", "The band gap in r²SCAN is too small for Born charges, so the LO–TO splitting is left out near Γ, and the top of each band of modes may be too low. So may the highest frequency, and any gap between the bands may be too wide or not be real.", "There are imaginary modes at 6 of the 6 wavevectors that were calculated. The lowest calculated mode is 293i cm⁻¹ at q = (1, 0, 1/2). It has 77% of its kinetic energy on V and 22% on S. V moves furthest. So the crystal, as calculated, would distort at 0 K.", "The sums over the modes don't count as values, since they need every mode to be real. With every imaginary mode, which is 3.1% of all, taken as a real one of the same size, the sums over the zone give a mean frequency of 243 cm⁻¹, a zero-point energy of 45.2 meV per atom, and at 298 K an entropy of 24.9 and a heat capacity of 22.0 J/(K·mol of atoms). The lowest gap in the spectrum runs from 363 to 401 cm⁻¹.", "In a magnet with a gap, an imaginary mode of over half the spectrum's highest frequency may mean that the electrons' calculated state is itself unstable, or nearly so, to another order of charges or orbitals. Its size may then be far off, and it needn't show that the real crystal distorts.", "The forces are those of its calculated antiferromagnetic order at 0 K.", "The remaining notes are on the crystal's structure and ground state.", "In its magnetic order, a distortion shifts atoms by up to 0.03 Å, which is averaged out in the structure that is given."]}, "run_times": {"this_property": ["Our DFT code, r²SCAN single point, 194 runs (spin-polarised): from 35 s (26 atoms, 108 k-points) to 7.0 min (52 atoms, 54 k-points) on 16 vCPUs, summing to 9.8 h.", "phonopy, phonon spectrum and thermal properties from given force constants (13 atoms): 2 s on 4 vCPUs (AMD EPYC).", "phonopy, phonon density of states from given force constants (13 atoms): 1 s on 4 vCPUs (AMD EPYC).", "phonopy, phonon dispersion from given force constants (13 atoms): 2 s on 4 vCPUs (AMD EPYC).", "Together these used 156 vCPU-hours."]}}